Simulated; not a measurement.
{"step": "HCOOH* → CHOH* + O*", "face": "Ru(10-15)", "about": "Part of a network of reactions for the thermal atomic layer deposition of Ru on itself. The slab was cut from the crystal at rev-vdW-DF2's lattice (a = 2.711, c = 4.276 Å), and is 7.2 Å thick, with its lowest 50% of atoms held. It has narrow (0001) terraces, between steps of both close-packed sorts. In rev-vdW-DF2's tests of this slab with Cl, CO and an adatom, a finer k-mesh than the energies' moved an energy of adsorption by up to 0.01 eV (0.6%), a wider cell (where the site was the same) by 0.01 eV (0.6%), and more held layers by 0.13 eV (7.0%), where the percentages are of those energies' mean size.", "method": "Plane-wave PAW DFT in our DFT code. rev-vdW-DF2 made the structures and vibrations, from starts that learned potentials proposed, and r²SCAN+rVV10, optB88-vdW and RPBE are single points on those structures. optB88-vdW is close kin to rev-vdW-DF2, so their agreement shows little, and RPBE has no dispersion, so it binds large fragments too weakly. A star marks what is adsorbed. Each fragment is alone in its cell on a clean face, where a film that grows is crowded and rough. Energies are electronic, with no zero-point energy unless they say so. The slab is Ru80, with its lowest 40 atoms held, in a cell of 1.35 nm² by 22.5 Å, with a dipole correction. Its k-mesh is 2×2 shifted for structures and 3×3 for energies, which are extrapolated from a Gaussian smearing of 0.2 eV. Each energy had a search for lower electronic states. rev-vdW-DF2's also tested for a magnet, and the other methods have spin only where it found one. Wavenumbers are with the slab held still, so by the reduced mass the stretch of a bond to one of its atoms is too low, by up to about half where that atom is much the lighter. Reactants and products are each at their lowest found, and apart, from runs that aren't among those timed here. Free molecules and solids were relaxed in rev-vdW-DF2 too, in cells and meshes of their own, and each method has one cutoff for them and the slab. Atoms count as bonded within 1.22 times the sum of their covalent radii plus 0.1 Å, and hollows of different stacking aren't told apart.", "search": "The learned potential PET-MAD began 18 scans and 40 guesses with the bonds half made, and refined the lowest, which it also tried at 24 other places. Another learned potential climbed from 32 copies of the lowest tops. DFT tried 4 of the lowest paths, and a lower one may exist. Moves between sites and conformers are taken to be faster than the step. One calculator jumped between all these structures, which is the likely cause of any warning on its trajectory's energy.", "known_errors": ["Against 15 barriers of small molecules on Ru, Rh, Ir and NiAl, derived from measurements (three are those of functionals that match molecular beams, one of them RPBE), the mean absolute error was 0.41 eV (46% of the mean size) in rev-vdW-DF2, 0.50 (55%) in r²SCAN+rVV10, 0.35 (39%) in optB88-vdW and 0.16 (18%) in RPBE. On average rev-vdW-DF2 put the 7 from the gas 0.56 eV (77%) too low, the 5 splittings on the surface 0.29 eV (31%) too low and the 3 recombinations 0.28 eV (22%) too high. In rev-vdW-DF2, 29 differences between them of over 0.2 eV (0.87 on average) were 58% off, and 86% had the right sign. So rev-vdW-DF2 missed our pass mark (0.2 eV and 25%, with differences under 50% off and 85% right in sign). RPBE met it. Trends between faces are barely tested. No measured case had a halogen, a precursor or a large ligand, or was on Mo or a silicide.", "A random 162 steps were searched again on PET-MAD alone, about three times as hard and from another seed. In rev-vdW-DF2 its top was over 0.1 eV lower (about 14% of a typical barrier) in 24, and that much higher in 11. Only 10 of the lower ones were converged saddles that lead to the products, and those were at most 0.5 eV lower.", "As a test of the program alone, VASP made r²SCAN+rVV10 single points on the same structures for 1099 steps of smaller fragments without spin. Its barriers differed from our DFT code's by a mean 0.004 eV (0.6% of their mean size), and by at most 0.03."], "outcome": "The top is a saddle that was converged on DFT's forces, with a negative curvature along its mode. DFT relaxations from its two sides gave the structures before and after it. Those could stop at 0.05 eV/Å, so either may be a shelf and no true minimum.", "top_above_the_reactants_eV": {"rev-vdW-DF2": 0.75, "r²SCAN+rVV10": 0.86, "optB88-vdW": 0.74, "RPBE": 0.87, "range": "0.13 eV, 16% of their mean size (0.12 eV without RPBE)"}, "top_above_the_free_molecule_eV": {"rev-vdW-DF2": -0.56, "r²SCAN+rVV10": -0.74, "optB88-vdW": -0.55, "RPBE": 0.35, "range": "1.09 eV, 198% of their mean size (0.19 eV without RPBE)", "signs": "differ, but only by RPBE's"}, "reaction_energy_eV": {"rev-vdW-DF2": -0.59, "r²SCAN+rVV10": -0.57, "optB88-vdW": -0.59, "RPBE": -0.57, "range": "0.02 eV, 3% of their mean size (0.02 eV without RPBE)", "signs": "agree"}, "rates": {"about": "By transition-state theory, at kT/h over the highest in free energy of the top and the two sides, with no tunnelling, diffusion or count of equivalent paths. Where two fragments meet, a constant is per site, and is to be multiplied by both coverages. The adsorbate's atoms vibrate harmonically on a rigid slab, with imaginary modes and those under 50 cm⁻¹ raised to that, which understates the entropy of what is loosely bound.", "°C": [200, 300, 400], "forward": {"rev-vdW-DF2_zero_point_change_to_the_top_eV": -0.04, "rev-vdW-DF2_prefactor_over_the_top_at_300_°C_per_s": "3.7e+12", "log10_rate_constant_per_s": {"rev-vdW-DF2": [5.0, 6.3, 7.3], "r²SCAN+rVV10": [3.8, 5.3, 6.4], "optB88-vdW": [5.1, 6.4, 7.3], "RPBE": [3.7, 5.3, 6.4], "range": [1.4, 1.1, 0.9], "range_without_RPBE": [1.3, 1.1, 0.9]}}, "backward": {"rev-vdW-DF2_zero_point_change_to_the_top_eV": 0.03, "rev-vdW-DF2_prefactor_over_the_top_at_300_°C_per_s": "2.8e+12", "log10_rate_constant_per_s": {"rev-vdW-DF2": [-2.1, 0.4, 2.2], "r²SCAN+rVV10": [-3.1, -0.4, 1.5], "optB88-vdW": [-2.1, 0.5, 2.3], "RPBE": [-3.2, -0.5, 1.4], "range": [1.1, 1.0, 0.9], "range_without_RPBE": [1.0, 0.9, 0.8]}}, "from_the_gas": {"about": "Of an ideal gas that is trapped at every collision, and then either leaves or takes this step, on 15 sites a nm².", "collisions_per_site_and_s_at_10_Pa": [12000.0, 11000.0, 10000.0], "log10_chance_per_collision": {"rev-vdW-DF2": [0.0, -0.2, -0.5], "r²SCAN+rVV10": [0.0, 0.0, 0.0], "optB88-vdW": [0.0, -0.2, -0.5], "RPBE": [-8.3, -7.6, -7.1], "range": [8.3, 7.6, 7.1], "range_without_RPBE": [0.0, 0.2, 0.5]}}}, "in_rev-vdW-DF2": {"apart": {"HCOOH*": "O to 1 Ru (×2); C to 1 Ru", "CHOH*": "C to 2 Ru", "O*": "O to 2 Ru"}, "along_the_path": {"before": {"eV_against_the_top_on_the_structures_mesh": -0.32, "parting_O1–C2_Å": 1.41, "bonded": "O to 2 Ru; C to 1 Ru"}, "top": {"eV_against_the_top_on_the_structures_mesh": 0.0, "parting_O1–C2_Å": 1.87, "bonded": "O to 2 Ru; C to 1 Ru"}, "after": {"eV_against_the_top_on_the_structures_mesh": -0.91, "parting_O1–C2_Å": 3.07, "bonded": "O to 2 Ru; C to 1 Ru"}}, "at_the_top": {"bonds_to_the_slab_Å": {"O1–Ru(s)": [2.0, 2.0], "C2–Ru(s)": [2.08]}, "own_bonds_Å": {"C2–H3": 1.1, "C2–O4": 1.33, "O4–H5": 0.99}, "bader_charge_e": -0.71, "bader_charges_e": {"O1": -0.82, "C2": 0.59, "H3": 0.07, "O4": -1.09, "H5": 0.54}, "work_function_eV": {"clean": 4.87, "with_it": 5.03}, "d_band_centre_of_the_bonded_atoms_when_clean_eV": -1.42, "largest_move_of_a_slab_atom_Å": 0.08, "wavenumbers_cm-1": "390i 95 128 238 278 397 470 503 572 996 1169 1195 1357 3010 3339", "structure_Å": "O1 0.00 0.00 1.44; C2 1.86 0.16 1.37; H3 2.02 -0.76 1.93; O4 2.21 1.20 2.13; H5 2.23 2.02 1.58; Ru(s) -0.14 -1.43 0.05; Ru(s) -0.42 1.38 0.06; Ru(s) 1.83 0.20 -0.71"}}, "notes": ["No barrier was sought between the gas and its adsorbed state."], "run_times": ["a search for a fragment's poses with the learned potential PET-MAD (85 atoms): 499 s on 16 vCPUs (AMD EPYC).", "a search for a step's saddles with the learned potential PET-MAD (85 atoms): 643 s on 16 vCPUs (AMD EPYC).", "rev-vdW-DF2 search for a saddle and its ends in our DFT code, with the learned potential PET-MAD choosing the steps, 2 runs (85 atoms): 699 to 1,205 s each on 16 vCPUs (AMD EPYC, Intel Xeon).", "rev-vdW-DF2 relaxation of a slab in our DFT code (80 atoms): 45 s on 16 vCPUs (AMD EPYC).", "rev-vdW-DF2 single point on a slab in our DFT code, with a search for lower electronic states, 3 runs (80 to 85 atoms): 29 to 407 s each on 16 vCPUs (AMD EPYC).", "r²SCAN+rVV10 single point on a slab in our DFT code, with a search for lower electronic states, 2 runs (80 to 85 atoms): 156 to 180 s each on 16 vCPUs (AMD EPYC).", "optB88-vdW single point on a slab in our DFT code, with a search for lower electronic states, 2 runs (80 to 85 atoms): 54 to 61 s each on 16 vCPUs (AMD EPYC).", "RPBE single point on a slab in our DFT code, with a search for lower electronic states, 2 runs (80 to 85 atoms): 37 to 89 s each on 16 vCPUs (AMD EPYC, Intel Xeon).", "searches for saddles and their ends with a learned potential, and not DFT (85 atoms): 30 s on one shared H100.", "rev-vdW-DF2 force constants of an adsorbate by finite differences in our DFT code (85 atoms): 611 s on 16 vCPUs (AMD EPYC)."]}